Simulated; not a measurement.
{"formula": "Nd3Au6Sn5", "space_group": "Pmmn", "property": "Bader charges", "method": {"name": "r²SCAN, with Bader's analysis of the density", "program": "our DFT code", "known_error": "In our tests on ten compounds of lanthanides with 4f in the core, our DFT code's charge on the lanthanide was 0.03 to 0.08 e higher than VASP's, and no other element's differed by more."}, "notes": ["Sites are numbered by element in the order of the structure's list, and are given only where an element's atoms differ by 0.05 e or more.", "A Bader charge is not an oxidation state: in a salt it's usually smaller, and in an alloy it also counts how the atoms share the space.", "Our own script averages the atoms' charges, and gives any maximum of the density on a bond between two like atoms of a non-metal or metalloid to those atoms.", "Electrons between the atoms, as in an electride, count as an atom's unless the density has a maximum there.", "The values leave out spin–orbit coupling.", "The remaining notes are on the crystal's structure and ground state.", "Nd is calculated as trivalent, with its 4f electrons held in the core, so their moment and levels are left out. Its PAW file is pslibrary's, regenerated with an added f projector that was set by agreement with VASP.", "The ground state's values with spin–orbit coupling are our DFT code's without it, plus the changes that VASP finds in r²SCAN, since our DFT code can't add it with our PAW files that hold 4f electrons in the core."], "structure": {"origin_choice": 2, "cell": {"a": 4.556, "b": 13.524, "c": 10.473}, "sites": [["Nd", "2a", 0.25, 0.25, 0.2442], ["Nd", "4e", 0.25, 0.5684, 0.2448], ["Au", "2b", 0.25, 0.75, 0.0392], ["Au", "2b", 0.25, 0.75, 0.448], ["Au", "4e", 0.25, 0.1031, 0.9773], ["Au", "4e", 0.25, 0.584, 0.6223], ["Sn", "2a", 0.25, 0.25, 0.7795], ["Sn", "4e", 0.25, 0.1117, 0.5227], ["Sn", "4e", 0.25, 0.588, 0.8766]], "relaxed_in": "r²SCAN", "starting_structure": "a calculated one from the Materials Project"}, "values": {"mean_charges_e": {"Nd": 1.59, "Au": -0.93, "Sn": 0.16}, "charges_of_unlike_sites_e": {"Au1": -0.75, "Au2": -0.78, "Au3": -0.93, "Au4": -1.09, "Sn1": 0.09, "Sn2": 0.18, "Sn3": 0.17}, "mean_basin_volumes_Å3": {"Nd": 21.0, "Au": 24.6, "Sn": 22.4}}, "ground_state": {"method": "r²SCAN", "program": "our DFT code", "energy_above_hull_meV_per_atom": 6, "magnetic_order_without_4f_moments": "none"}, "run_times": {"this_property": ["Our DFT code, r²SCAN single point with Bader charges (28 atoms, 144 k-points): 2.3 min on 16 vCPUs (Intel Xeon)."]}}